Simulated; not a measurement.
{"formula": "Ca2YPaO6", "space_group": "R3", "property": "band gap", "method": {"name": "HSE06, without phonons or spin–orbit coupling, but for the values that name the coupling", "program": "dft", "known_error": "In our three tests on gaps that end in an empty f level, HSE06 without spin–orbit coupling lay 0 to 1.1 eV above the measured optical gap."}, "notes": ["The change that spin–orbit coupling makes to the gap is from HSE06 made self-consistent with it.", "Coordinates of k are in the reciprocal axes of the conventional cell.", "The remaining notes are on the crystal's structure and ground state.", "Few compounds of Pa have been made, so a missing competing phase is likelier than usual."], "values": {"band_gap_eV": 5.44, "gap_type": "indirect", "valence_top_at": "zone-boundary point k = (0, 0.5, 1)", "conduction_bottom_at": "zone-boundary point k = (0.5, 0, 0.5)", "least_direct_gap_eV": 5.5, "least_direct_gap_at": "zone-boundary point k = (0, 0.5, 1)", "band_gap_with_spin_orbit_eV": 5.21, "least_direct_gap_with_spin_orbit_eV": 5.28}, "structure": {"cell": {"a": 5.847, "c": 15.055}, "sites": [["Ca", "3a", 0, 0, 0], ["Ca", "3a", 0, 0, 0.4972], ["Y", "3a", 0, 0, 0.2181], ["Pa", "3a", 0, 0, 0.7146], ["O", "9b", 0.0549, 0.3524, 0.7825], ["O", "9b", 0.0607, 0.6932, 0.2861]], "relaxed_in": "r²SCAN", "starting_structure": "a calculated one from the Alexandria database"}, "ground_state": {"method": "r²SCAN", "program": "dft", "energy_above_hull_meV_per_atom": 48, "band_gap_eV": 3.86, "band_gap_with_spin_orbit_eV": 3.62, "magnetic_order": "none"}, "run_times": {"this_property": ["HSE06 single point with band energies, 2 runs (10 atoms): 27 s (3×3×3 k-mesh, bands at 4 k-points) and 45 s (50 k-points, bands at 2 k-points) on 16 vCPUs (Intel Xeon).", "HSE06+SOC single point with band energies (10 atoms, 3×3×3 k-mesh, bands at 4 k-points): 2.7 min on 16 vCPUs (Intel Xeon).", "Together these used 63 vCPU-minutes."]}}